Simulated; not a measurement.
{"material": "amorphous In₄₆Sn₂₉Ga₂₅ oxide", "family": "amorphous oxide semiconductors", "design": {"base": "In", "second": "Sn", "second_percent": 29, "third": "Ga", "third_percent": 25, "fourth": null, "fourth_percent": 0}, "nominal_atomic_percent": {"Ga": 9.45, "In": 17.39, "O": 62.19, "Sn": 10.96}, "method": "One cell of this glass, which learned potentials quenched from the melt and DFT then relaxed. One cell's values scatter about the glass's. Springs kept the hot anions from pairing. So fast a quench leaves more disorder than a real glass has, and the composition may really crystallise or unmix. VASP then calculated the cells in r²SCAN+rVV10 at one k-point, without spin. A cell counts as relaxed if no force is over 0.15 eV/Å. A learned potential proposes how the ions follow a strain or a field, and directions in which it slides are pinned. That can leave one cell's modulus a fifth too high. The moduli are Voigt's averages, an upper bound. Neighbours are counted within 1.32 times the cation's usual distance to its three nearest anions, and their means are over the cations. The mean bond length averages each kind of bond's median. The formation energy is from the elements' crystals and molecules, whose runs had their own cutoff and k-meshes, with no correction. The electrons' responses are plain r²SCAN's. ε∞ is from our DFT code, by perturbation theory on a 3×3×3 mesh, with the cells as VASP had relaxed them. The ions' part of κ is VASP's, with Born charges from a finite field at one k-point. The spectrum is VASP's, of independent electrons on a 3×3×3 mesh, with the empty bands raised by HSE06's shift. Tauc's line is fitted where α is 30,000 to 200,000 per cm, and no gap is given where it ends well below the cells' lowest transitions. The index is at 633 nm, from our DFT code's ε∞, with that spectrum's dispersion.", "check_against_measurements": {"summary": "Against measurements on dense films and bulk glasses of oxides and oxynitrides, this method's mean error, and its root-mean-square error in a change, were: density 1% low and 5% (45 cases); Young's modulus 18% low and 21% (29 cases); index 1% high and 3% (34 cases); dielectric constant κ 3% low and 37% (76 cases); Tauc gap 13% low and 23% (31 cases, and 1 with no value). Over amorphous materials of all sorts, they were 1% high and 2% for 50 bond lengths, and 1% high and 13% for 53 coordination numbers. No formation energy or thermal conductivity was compared. Those cases had ε∞ from VASP's finite field at one k-point, so the index and κ with our DFT code's ε∞ haven't been compared with measurements.", "properties": {"density": {"bar": "met", "least_change_taken_as_resolved": "12%"}, "Young's modulus": {"bar": "missed, with an error in a change of 21% (23% among films), against a bar of 11% and 64% for predicting no change", "least_change_taken_as_resolved": "26%"}, "refractive index": {"bar": "missed, with an error in a change of 4.1% among films, against a bar of 3.5% and 19% for predicting no change", "least_change_taken_as_resolved": "7%"}, "dielectric constant κ": {"bar": "missed, with an error in a change of 37% (45% among films), against a bar of 15% and 90% for predicting no change", "least_change_taken_as_resolved": "57%"}, "mean bond length": {"bar": "missed, with an error in a change of 2.7% among films, against a bar of 2% and 22% for predicting no change", "least_change_taken_as_resolved": "4%"}, "mean coordination number": {"bar": "missed, with an error in a change of 13% (15% among films), against a bar of 10% and 69% for predicting no change", "least_change_taken_as_resolved": "17%"}}}, "atoms_in_the_cell": {"Ga": 10, "In": 18, "O": 64, "Sn": 11}, "density_g_per_cm3": 6.429, "youngs_modulus_gpa": 102.047, "mean_coordination": 5.513, "mean_bond_length_angstrom": 2.078, "formation_energy_ev_per_atom": -1.829, "static_dielectric_constant": 14.14, "refractive_index": 2.115, "bulk_modulus_gpa": 96.399, "shear_modulus_gpa": 38.55, "electronic_dielectric_constant": 4.242, "hse06_gap_between_levels_at_gamma_ev": 2.402, "failures": [], "structure_from_the_learned_potential": {"cubic_cell_side_angstrom": 10.965, "positions_angstrom": {"Ga": [[8.791, 8.978, 7.81], [3.389, 3.565, 4.829], [6.052, 7.566, 3.431], [3.797, 10.723, 10.417], [9.329, 1.388, 5.114], [1.72, 1.359, 1.194], [6.538, 3.404, 5.594], [3.376, 7.8, 8.749], [4.646, 2.58, 0.035], [2.091, 6.133, 6.404]], "In": [[0.894, 9.59, 6.405], [0.36, 10.311, 9.984], [8.394, 5.675, 2.588], [0.671, 6.88, 3.762], [0.1, 3.228, 3.365], [3.072, 8.001, 1.547], [0.062, 3.114, 10.145], [3.712, 0.624, 7.3], [7.063, 6.352, 6.206], [8.558, 1.004, 9.06], [3.501, 0.484, 4.157], [9.781, 4.896, 5.905], [6.194, 9.118, 9.506], [2.713, 4.134, 8.515], [0.582, 10.225, 3.229], [5.419, 5.977, 0.154], [6.696, 0.098, 6.106], [5.874, 10.305, 1.864]], "O": [[7.146, 2.529, 9.468], [2.765, 8.401, 7.013], [4.188, 9.57, 0.809], [7.431, 1.985, 4.647], [10.546, 3.005, 5.411], [7.992, 7.094, 4.022], [10.638, 8.778, 4.623], [4.305, 9.947, 8.798], [9.149, 1.687, 7.109], [0.208, 0.135, 1.154], [0.648, 2.988, 1.292], [0.801, 3.342, 8.109], [2.316, 9.813, 4.771], [10.713, 6.463, 9.006], [8.532, 5.572, 7.51], [5.214, 3.521, 4.219], [10.258, 5.225, 3.604], [1.651, 4.666, 10.377], [5.068, 7.356, 9.45], [3.873, 2.299, 8.542], [9.258, 9.587, 2.345], [7.805, 4.691, 5.07], [2.891, 4.458, 6.326], [7.091, 5.223, 10.178], [2.595, 6.841, 4.74], [9.471, 4.391, 10.326], [5.451, 7.247, 5.255], [4.62, 4.196, 9.902], [3.141, 2.693, 1.017], [10.704, 1.207, 9.189], [5.98, 1.924, 6.847], [5.191, 0.88, 10.766], [0.091, 0.461, 5.547], [9.009, 6.657, 0.738], [2.613, 6.179, 8.196], [2.14, 0.459, 10.546], [8.993, 10.482, 10.616], [6.74, 9.343, 3.582], [0.323, 6.29, 5.913], [8.169, 8.008, 9.315], [5.874, 4.593, 6.954], [9.944, 1.381, 3.267], [5.932, 3.366, 1.112], [3.147, 1.877, 5.591], [4.36, 8.458, 3.196], [3.657, 5.965, 1.241], [10.798, 8.522, 10.918], [8.159, 3.646, 2.212], [9.163, 2.046, 0.095], [7.334, 0.91, 1.835], [6.374, 6.376, 2.049], [4.748, 10.356, 5.804], [1.722, 0.214, 7.656], [5.041, 0.95, 2.941], [2.361, 7.972, 10.335], [1.899, 0.878, 2.944], [8.055, 8.264, 6.319], [6.848, 8.984, 0.519], [1.325, 8.438, 2.487], [0.971, 6.037, 1.553], [7.396, 10.344, 8.134], [2.161, 3.99, 3.439], [10.501, 9.518, 8.021], [8.509, 10.668, 5.322]], "Sn": [[9.254, 0.614, 1.493], [5.68, 3.265, 8.376], [2.269, 4.482, 1.41], [0.785, 6.728, 10.616], [8.849, 8.621, 0.5], [7.815, 3.536, 0.182], [8.612, 8.96, 4.325], [6.458, 2.434, 2.879], [3.776, 8.428, 5.175], [0.283, 1.649, 7.184], [8.823, 6.051, 9.433]]}}, "structure_relaxed_by_dft": {"cubic_cell_side_angstrom": 10.957, "positions_angstrom": {"Ga": [[8.778, 8.972, 7.802], [3.385, 3.588, 4.835], [6.058, 7.549, 3.431], [3.793, 10.714, 10.401], [9.324, 1.381, 5.116], [1.719, 1.362, 1.193], [6.538, 3.399, 5.589], [3.387, 7.828, 8.746], [4.641, 2.576, 0.023], [2.087, 6.176, 6.424]], "In": [[0.89, 9.569, 6.395], [0.377, 10.293, 9.976], [8.4, 5.654, 2.588], [0.673, 6.877, 3.749], [0.11, 3.205, 3.363], [3.056, 8.003, 1.552], [0.068, 3.105, 10.139], [3.705, 0.624, 7.298], [7.051, 6.337, 6.215], [8.548, 0.999, 9.05], [3.493, 0.502, 4.158], [9.785, 4.893, 5.895], [6.199, 9.117, 9.508], [2.713, 4.147, 8.513], [0.568, 10.243, 3.242], [5.42, 5.985, 0.151], [6.685, 0.099, 6.083], [5.866, 10.279, 1.888]], "O": [[7.15, 2.539, 9.45], [2.752, 8.361, 6.98], [4.17, 9.588, 0.827], [7.426, 1.965, 4.638], [10.542, 3.0, 5.401], [7.997, 7.088, 4.003], [10.63, 8.772, 4.627], [4.277, 9.897, 8.784], [9.146, 1.691, 7.107], [0.211, 0.133, 1.14], [0.643, 2.995, 1.292], [0.808, 3.336, 8.098], [2.315, 9.815, 4.761], [10.704, 6.455, 8.989], [8.532, 5.548, 7.509], [5.21, 3.516, 4.212], [10.262, 5.21, 3.595], [1.651, 4.66, 10.374], [5.082, 7.349, 9.437], [3.864, 2.298, 8.533], [9.241, 9.567, 2.347], [7.806, 4.689, 5.06], [2.905, 4.493, 6.339], [7.088, 5.216, 10.175], [2.596, 6.835, 4.715], [9.472, 4.38, 10.319], [5.442, 7.242, 5.259], [4.617, 4.201, 9.891], [3.144, 2.695, 1.026], [10.701, 1.199, 9.186], [5.989, 1.925, 6.844], [5.208, 0.878, 10.702], [0.107, 0.456, 5.543], [9.004, 6.636, 0.738], [2.586, 6.196, 8.24], [2.141, 0.484, 10.522], [8.961, 10.464, 10.61], [6.736, 9.346, 3.609], [0.317, 6.307, 5.907], [8.156, 7.992, 9.309], [5.863, 4.601, 6.949], [9.944, 1.347, 3.263], [5.933, 3.353, 1.108], [3.138, 1.892, 5.601], [4.367, 8.462, 3.18], [3.652, 5.972, 1.224], [10.777, 8.507, 10.891], [8.161, 3.623, 2.217], [9.151, 2.037, 0.097], [7.324, 0.888, 1.846], [6.366, 6.343, 2.052], [4.739, 10.351, 5.804], [1.726, 0.185, 7.657], [5.021, 0.959, 2.922], [2.349, 8.016, 10.327], [1.881, 0.919, 2.961], [8.051, 8.234, 6.312], [6.829, 8.954, 0.533], [1.312, 8.461, 2.488], [0.979, 6.055, 1.55], [7.377, 10.336, 8.124], [2.16, 4.0, 3.435], [10.489, 9.53, 8.016], [8.516, 10.642, 5.353]], "Sn": [[9.24, 0.599, 1.484], [5.673, 3.261, 8.365], [2.27, 4.489, 1.412], [0.799, 6.726, 10.589], [8.837, 8.601, 0.501], [7.812, 3.529, 0.183], [8.609, 8.949, 4.329], [6.454, 2.426, 2.873], [3.774, 8.423, 5.15], [0.291, 1.637, 7.186], [8.818, 6.038, 9.428]]}}, "run_times": ["r²SCAN response to a field in our DFT code, 4 runs (98 to 103 atoms): 29 to 32 s each on one H100."]}